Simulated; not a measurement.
{"series": "The intrinsic stacking fault on (1 1 1) in zinc-blende SiC, by normal strain", "what_changes": "the normal strain", "about": "These values are gathered from the members' own records, and the series may have further members that aren't given here. A pair of members is compared in the methods that have both. The methods disagree on it if two put it in opposite orders, each by more than any stated margin, and it's otherwise too close to tell if one is within that margin. Signs are counted likewise. A percentage is null where the mean size is within the margin. Agreement between methods doesn't show that they're right.", "quantities": [{"quantity": "the fault's energy, in mJ/m²", "methods_and_checks": [{"for": ["−3% of normal strain", "+3% of normal strain"], "about": "r²SCAN relaxed a member in the DFT code, with plane waves and PAW, and any other functional is a single point on that structure, scaled to its own volume but for HSE06 and TASK. The strain lies along the normal, with the plane's lattice held. Every functional's energy is at r²SCAN's constant normal stress, and counts the work done against that, which is most of the strain's effect, so their agreement on it says little. Against measured intrinsic, I2 and single Shockley faults in 20 semiconductors, the median error was 10% (6 mJ/m²) in r²SCAN, 11% in HSE06, 18% in PBEsol and 29% in LDA. r²SCAN missed by a factor of 1.7 to 4.6 in ZnO, where it was low, and in GaN, InN, BeO, ZnS and ZnSe, where it was high. Other stackings' energies weren't checked. The effect of strain or of carriers hasn't been checked against measurements."}, {"for": ["none"], "about": "r²SCAN relaxed a member in the DFT code, with plane waves and PAW, and any other functional is a single point on that structure, scaled to its own volume but for HSE06 and TASK. Against measured intrinsic, I2 and single Shockley faults in 20 semiconductors, the median error was 10% (6 mJ/m²) in r²SCAN, 11% in HSE06, 18% in PBEsol and 29% in LDA. r²SCAN missed by a factor of 1.7 to 4.6 in ZnO, where it was low, and in GaN, InN, BeO, ZnS and ZnSe, where it was high. Other stackings' energies weren't checked."}], "members": [{"member": "−3% of normal strain", "r2SCAN": 45.7, "HSE06": 31.2, "PBEsol": 24.5, "LDA": 27.1}, {"member": "none", "r2SCAN": 17.1, "HSE06": 7.5, "PBEsol": -1.9, "LDA": 0.0}, {"member": "+3% of normal strain", "r2SCAN": -9.5, "HSE06": -15.1, "PBEsol": -26.5, "LDA": -25.3}], "agreement": {"margin": 2.0, "all methods": {"on_each_member's_sign": {"agree": 2, "disagree": 0, "too_close_to_tell": 1}, "on_each_pair's_order": {"agree": 3, "disagree": 0}}, "HSE06 against r2SCAN": {"on_each_member's_sign": {"agree": 3, "disagree": 0}, "on_each_pair's_order": {"agree": 3, "disagree": 0}, "mean_difference": -9.9, "mean_absolute_difference_as_percent_of_the_mean_size": 41.1, "mean_absolute_difference_in_changes_between_members_as_percent_of_their_mean_size": 16.1}, "PBEsol against r2SCAN": {"on_each_member's_sign": {"agree": 2, "disagree": 0, "too_close_to_tell": 1}, "on_each_pair's_order": {"agree": 3, "disagree": 0}, "mean_difference": -19.1, "mean_absolute_difference_as_percent_of_the_mean_size": 79.1, "mean_absolute_difference_in_changes_between_members_as_percent_of_their_mean_size": 7.6}, "LDA against r2SCAN": {"on_each_member's_sign": {"agree": 2, "disagree": 0, "too_close_to_tell": 1}, "on_each_pair's_order": {"agree": 3, "disagree": 0}, "mean_difference": -17.2, "mean_absolute_difference_as_percent_of_the_mean_size": 71.2, "mean_absolute_difference_in_changes_between_members_as_percent_of_their_mean_size": 5.1}}}, {"quantity": "the narrowing of the gap in the repeated cell, in eV", "methods_and_checks": [{"for": ["−3% of normal strain", "+3% of normal strain"], "about": "Repeating the fault confines an edge that it doesn't bind, which lessens a narrowing or makes it negative. A lone fault has no such part. r²SCAN relaxed a member in the DFT code, with plane waves and PAW, and any other functional is a single point on that structure, scaled to its own volume but for HSE06 and TASK. Against 12 measured falls of an exciton's energy at stacking faults, HSE06's narrowing had a median error of 23% (0.03 eV). It was within 15% for six of seven faults in 4H-SiC and 78% too large for the (4,1) fault, and 31 to 52% too small in GaN, ZnO and GaAs. Other boundaries' levels weren't checked. Cells half as long again moved five narrowings by 0.02 eV (14%) on average, and more than doubled 3C-SiC's, which is polar. The effect of strain or of carriers hasn't been checked against measurements."}, {"for": ["none"], "about": "Repeating the fault confines an edge that it doesn't bind, which lessens a narrowing or makes it negative. A lone fault has no such part. r²SCAN relaxed a member in the DFT code, with plane waves and PAW, and any other functional is a single point on that structure, scaled to its own volume but for HSE06 and TASK. Against 12 measured falls of an exciton's energy at stacking faults, HSE06's narrowing had a median error of 23% (0.03 eV). It was within 15% for six of seven faults in 4H-SiC and 78% too large for the (4,1) fault, and 31 to 52% too small in GaN, ZnO and GaAs. Other boundaries' levels weren't checked. Cells half as long again moved five narrowings by 0.02 eV (14%) on average, and more than doubled 3C-SiC's, which is polar."}], "members": [{"member": "−3% of normal strain", "HSE06": 0.007, "r2SCAN": 0.008, "TASK": 0.016}, {"member": "none", "HSE06": 0.036, "r2SCAN": 0.034, "TASK": 0.043}, {"member": "+3% of normal strain", "HSE06": 0.016, "r2SCAN": 0.012, "TASK": 0.018}], "agreement": {"margin": 0.01, "all methods": {"on_each_member's_sign": {"agree": 2, "disagree": 0, "too_close_to_tell": 1}, "on_each_pair's_order": {"agree": 2, "disagree": 0, "too_close_to_tell": 1}}, "r2SCAN against HSE06": {"on_each_member's_sign": {"agree": 2, "disagree": 0, "too_close_to_tell": 1}, "on_each_pair's_order": {"agree": 2, "disagree": 0, "too_close_to_tell": 1}, "mean_difference": -0.00167, "mean_absolute_difference_as_percent_of_the_mean_size": 11.9, "mean_absolute_difference_in_changes_between_members_as_percent_of_their_mean_size": 17.2}, "TASK against HSE06": {"on_each_member's_sign": {"agree": 2, "disagree": 0, "too_close_to_tell": 1}, "on_each_pair's_order": {"agree": 2, "disagree": 0, "too_close_to_tell": 1}, "mean_difference": 0.006, "mean_absolute_difference_as_percent_of_the_mean_size": 30.5, "mean_absolute_difference_in_changes_between_members_as_percent_of_their_mean_size": 24.1}}}]}